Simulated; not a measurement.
{"layers_of": "C2H5", "formula": "C2H5", "series": "Only the coverage changes.", "face": "RuAl(100)", "about": "Part of a network of reactions for the thermal atomic layer deposition of RuAl on itself. The slab was cut from the crystal at rev-vdW-DF2's lattice (a = 2.993 Å), and is 8.8 Å thick, with its lowest 57% of atoms held and Al outermost. In rev-vdW-DF2 it had the lowest surface energy of 8 endings of 5 low-index faces that aren't polar, each in its smallest cell, at chemical potentials midway between those of the film's equilibria with its two neighbouring solids. In rev-vdW-DF2's tests of this slab with Cl, CO and an adatom, a finer k-mesh than the energies' moved an energy of adsorption by up to 0.02 eV (0.9%), a wider cell (where the site was the same) by 0.02 eV (0.9%), and more held layers by 0.02 eV (1.2%), where the percentages are of those energies' mean size.", "method": "Plane-wave PAW DFT in our DFT code. rev-vdW-DF2 made the structures and vibrations, from starts that learned potentials proposed, and r²SCAN+rVV10, optB88-vdW and RPBE are single points on those structures. optB88-vdW is close kin to rev-vdW-DF2, so their agreement shows little. RPBE has no dispersion, so it binds large fragments too weakly, to the slab and to each other. A star marks what is adsorbed. Energies are electronic, with no zero-point energy unless they say so. PET-MAD ran with D3 dispersion. The slab is Al48Ru36, with its lowest 48 atoms held, in a cell of 1.07 nm² by 27.5 Å, with a dipole correction. Its k-mesh is 2×2 shifted for structures and 3×3 for energies, which are extrapolated from a Gaussian smearing of 0.2 eV. Each energy had a search for lower electronic states. rev-vdW-DF2's also tested for a magnet, and the other methods have spin only where it found one. Each layer is the lowest that was found with every copy whole and touching the slab, and with no atom of the slab over about 1.8 Å from its site. It has to repeat with the cell, so an order that doesn't fit is missed. Copies may not come within bonding distance, of about 1.25 single bonds, except by metal, Si or B atoms, or as bare P. Nothing here tests a layer against breaking up, or against a compound of the film.", "known_errors": ["Against 9 binding energies of H, O and small molecules on Ru, Rh and Ir, derived from measurements, the mean absolute error was 0.33 eV (29% of the mean size) in rev-vdW-DF2, 0.49 (43%) in r²SCAN+rVV10, 0.33 (29%) in optB88-vdW and 0.29 (25%) in RPBE. In rev-vdW-DF2, all of them were too strong. RPBE's error is mostly that of NH₃ and two alkanes, which it binds too weakly or not at all. In rev-vdW-DF2, 7 differences between them of over 0.2 eV (0.61 on average) were 25% off, and 100% had the right sign. So rev-vdW-DF2 missed our pass mark (0.2 eV and 25%, with differences under 50% off and 85% right in sign). Trends between faces are barely tested. No measured case had a halogen, a precursor or a large ligand, or was on Mo or a compound.", "Against the 7 densest layers seen in vacuum on Ru and Rh, the mean absolute error was 0.10 of a layer (17% of the mean size) in rev-vdW-DF2, 0.14 (23%) in r²SCAN+rVV10, 0.10 (17%) in optB88-vdW and 0.08 (14%) in RPBE. Ours end where one more molecule binds by under 30 kT, partly at assumed temperatures, and Cl's and Br's were 56% and 31% too dense in rev-vdW-DF2, though slow sticking may limit the measured ones. Against 2 measured falls of binding with coverage on Ru, the mean absolute error was 0.18 eV (41% of the mean size) in rev-vdW-DF2, 0.15 (34%) in r²SCAN+rVV10, 0.18 (40%) in optB88-vdW and 0.07 (16%) in RPBE. So rev-vdW-DF2 met our pass mark (20% in the layers, and 0.2 eV and 50% in the falls). No measured case was of a large ligand, or on Mo or a compound.", "For 42 random fragments and faces, a search twice as long from another seed differed by 0.010 eV a copy on average over 216 counts (4% of their mean change with coverage), and 0.24 at worst, where no atom of the slab had moved by over 0.8 Å. Where one had, it was 0.037 eV a copy on average over 69 counts (11% of their mean change with coverage), and 0.23 at worst.", "In 54 random cases with no spin in the narrower cells, VASP's r²SCAN+rVV10 gave the changes in a copy's mean energy with coverage within 0.011 eV of this program's on average (2.4% of their mean size), and 0.05 eV at worst."], "search": "At each count the learned potential PET-MAD began 64 to 144 relaxations, of ordered and random arrangements and of changes to the lowest. Another learned potential also ranked the lowest, with short anneals. DFT relaxed up to 5 of each count, and a lower one may exist.", "reaction": "2 CH4(g) → C2H5* + 1.5 H2(g)", "how_to_read": "A further copy's energy is the mean for those added since the row before. Structures have z from the clean slab's highest atom, and leave out H. Distances between copies leave out H.", "clean_face_in_rev-vdW-DF2": {"sides_Å": [[10.79, 0.0], [-4.15, 9.96]], "repeats_of_its_smallest_cell": 12, "work_function_eV": 3.36, "highest_atoms_Å": "Ru 2.91 7.06 -1.26; Ru 5.40 5.40 -1.26; Ru 7.89 3.74 -1.26; Ru -1.25 6.23 -1.26; Ru 1.25 4.57 -1.26; Ru 3.74 2.91 -1.26; Ru 6.23 1.25 -1.26; Ru 4.57 9.55 -1.26; Ru -0.42 2.08 -1.26; Ru 2.08 0.42 -1.26; Ru 0.42 8.72 -1.26; Ru 7.06 7.89 -1.26; Al 2.49 9.13 0.00; Al 4.98 7.47 0.00; Al 7.47 5.81 0.00; Al -1.66 8.30 0.00; Al 0.83 6.64 0.00; Al 3.32 4.98 0.00; Al 5.81 3.32 0.00; Al 8.30 1.66 0.00; Al -0.83 4.15 0.00; Al 1.66 2.49 0.00; Al 4.15 0.83 0.00; Al 0.00 0.00 0.00"}, "layers": [{"copies": 1, "per_nm²": 0.9, "each_further_copy_eV": {"rev-vdW-DF2": 0.75, "r²SCAN+rVV10": 0.96, "optB88-vdW": 0.67, "RPBE": 1.27, "range": "0.60 eV, 66% of their mean size (0.29 eV without RPBE)", "signs": "agree"}, "in_rev-vdW-DF2": {"copies_by_their_bonds": {"C to 1 Al": 1}, "bonds_to_the_slab_Å": {"C–Al": "2.02"}, "mean_bader_charge_e": -0.8, "work_function_eV": 3.64, "largest_move_of_a_slab_atom_Å": 0.31, "structure_Å": "C 6.68 -0.93 2.33; C 8.00 -1.36 2.95"}}, {"copies": 3, "per_nm²": 2.8, "each_further_copy_eV": {"rev-vdW-DF2": 0.76, "r²SCAN+rVV10": 0.96, "optB88-vdW": 0.66, "RPBE": 1.36, "range": "0.70 eV, 75% of their mean size (0.30 eV without RPBE)", "signs": "agree"}, "mean_of_all_copies_eV": {"rev-vdW-DF2": 0.75, "r²SCAN+rVV10": 0.96, "optB88-vdW": 0.66, "RPBE": 1.33}, "in_rev-vdW-DF2": {"copies_by_their_bonds": {"C to 1 Al": 3}, "bonds_to_the_slab_Å": {"C–Al": "2.02"}, "to_the_nearest_other_copy_Å": "3.90 to 3.91", "mean_bader_charge_e": -0.78, "work_function_eV": 4.02, "largest_move_of_a_slab_atom_Å": 0.3, "structure_Å": "C 5.77 3.41 2.31; C 6.87 4.27 2.94; C 0.85 6.50 2.31; C -0.30 5.70 2.92; C 1.70 2.39 2.32; C 0.56 1.59 2.95"}}, {"copies": 4, "per_nm²": 3.7, "each_further_copy_eV": {"rev-vdW-DF2": 0.74, "r²SCAN+rVV10": 0.94, "optB88-vdW": 0.63, "RPBE": 1.44, "range": "0.81 eV, 86% of their mean size (0.31 eV without RPBE)", "signs": "agree"}, "mean_of_all_copies_eV": {"rev-vdW-DF2": 0.75, "r²SCAN+rVV10": 0.96, "optB88-vdW": 0.65, "RPBE": 1.36}, "in_rev-vdW-DF2": {"copies_by_their_bonds": {"C to 1 Al": 4}, "bonds_to_the_slab_Å": {"C–Al": "2.02"}, "to_the_nearest_other_copy_Å": "3.89 to 3.91", "mean_bader_charge_e": -0.77, "work_function_eV": 4.12, "largest_move_of_a_slab_atom_Å": 0.29, "structure_Å": "C 0.01 0.16 2.30; C 1.15 1.00 2.88; C -0.86 4.28 2.30; C 0.29 5.08 2.91; C 5.80 3.44 2.31; C 4.44 3.77 2.92; C 2.41 9.24 2.30; C 1.03 9.59 2.88"}}, {"copies": 5, "per_nm²": 4.7, "each_further_copy_eV": {"rev-vdW-DF2": 0.95, "r²SCAN+rVV10": 1.11, "optB88-vdW": 0.85, "RPBE": 1.93, "range": "1.08 eV, 89% of their mean size (0.26 eV without RPBE)", "signs": "agree"}, "mean_of_all_copies_eV": {"rev-vdW-DF2": 0.79, "r²SCAN+rVV10": 0.99, "optB88-vdW": 0.69, "RPBE": 1.47}, "in_rev-vdW-DF2": {"copies_by_their_bonds": {"C to 1 Al": 5}, "bonds_to_the_slab_Å": {"C–Al": "2.02 to 2.03"}, "to_the_nearest_other_copy_Å": "3.53 to 3.76", "mean_bader_charge_e": -0.76, "work_function_eV": 4.18, "largest_move_of_a_slab_atom_Å": 0.3, "structure_Å": "C 3.26 5.16 2.29; C 4.45 5.90 2.88; C 4.08 1.28 2.29; C 5.16 2.23 2.79; C -1.74 8.08 2.30; C -2.84 7.15 2.81; C 2.69 9.04 2.31; C 3.92 9.73 2.91; C -0.72 4.09 2.29; C 0.15 2.97 2.86"}}, {"copies": 6, "per_nm²": 5.6, "each_further_copy_eV": {"rev-vdW-DF2": 1.17, "r²SCAN+rVV10": 1.32, "optB88-vdW": 1.06, "RPBE": 2.23, "range": "1.17 eV, 81% of their mean size (0.26 eV without RPBE)", "signs": "agree"}, "mean_of_all_copies_eV": {"rev-vdW-DF2": 0.85, "r²SCAN+rVV10": 1.04, "optB88-vdW": 0.75, "RPBE": 1.6}, "in_rev-vdW-DF2": {"copies_by_their_bonds": {"C to 1 Al": 6}, "bonds_to_the_slab_Å": {"C–Al": "2.02 to 2.03"}, "to_the_nearest_other_copy_Å": "3.44 to 3.46", "mean_bader_charge_e": -0.75, "work_function_eV": 4.29, "largest_move_of_a_slab_atom_Å": 0.28, "structure_Å": "C -3.27 6.22 2.26; C -2.17 7.18 2.70; C -0.74 3.87 2.28; C -1.80 2.92 2.83; C -0.25 -0.20 2.28; C 0.72 0.50 3.24; C 3.07 4.77 2.28; C 4.04 5.47 3.24; C 4.20 1.24 2.26; C 5.31 2.19 2.70; C 2.58 8.84 2.27; C 1.52 7.90 2.83"}}, {"copies": 7, "per_nm²": 6.5, "each_further_copy_eV": {"rev-vdW-DF2": 1.91, "r²SCAN+rVV10": 2.06, "optB88-vdW": 1.84, "RPBE": 3.06, "range": "1.22 eV, 55% of their mean size (0.22 eV without RPBE)", "signs": "agree"}, "mean_of_all_copies_eV": {"rev-vdW-DF2": 1.01, "r²SCAN+rVV10": 1.19, "optB88-vdW": 0.91, "RPBE": 1.81}, "in_rev-vdW-DF2": {"copies_by_their_bonds": {"C to 1 Al": 7}, "bonds_to_the_slab_Å": {"C–Al": "2.02 to 2.04"}, "to_the_nearest_other_copy_Å": "3.23 to 3.46", "mean_bader_charge_e": -0.74, "work_function_eV": 4.37, "largest_move_of_a_slab_atom_Å": 0.34, "structure_Å": "C 2.37 2.15 2.23; C 1.90 2.43 3.66; C 10.38 0.04 2.25; C 9.13 0.82 2.62; C 3.51 5.54 2.21; C 4.73 6.36 2.59; C 6.36 3.32 2.28; C 5.61 3.24 3.62; C 2.13 8.78 2.22; C 1.42 9.87 3.02; C -1.67 8.21 2.28; C -2.56 7.10 2.84; C -0.78 4.16 2.26; C 0.11 5.27 2.81"}}, {"copies": 9, "per_nm²": 8.4, "each_further_copy_eV": {"rev-vdW-DF2": 2.49, "r²SCAN+rVV10": 2.66, "optB88-vdW": 2.41, "RPBE": 3.64, "range": "1.23 eV, 44% of their mean size (0.25 eV without RPBE)", "signs": "agree"}, "mean_of_all_copies_eV": {"rev-vdW-DF2": 1.33, "r²SCAN+rVV10": 1.51, "optB88-vdW": 1.24, "RPBE": 2.21}, "in_rev-vdW-DF2": {"copies_by_their_bonds": {"C to 1 Al": 9}, "bonds_to_the_slab_Å": {"C–Al": "2.00 to 2.06"}, "to_the_nearest_other_copy_Å": "3.25 to 3.31", "mean_bader_charge_e": -0.71, "work_function_eV": 4.68, "largest_move_of_a_slab_atom_Å": 0.32, "structure_Å": "C 10.51 -0.49 2.19; C 10.89 0.06 3.57; C 5.53 2.83 2.19; C 5.91 3.38 3.57; C 0.55 6.15 2.19; C 0.93 6.70 3.57; C 1.85 2.57 2.25; C 2.47 3.63 3.17; C 7.66 5.89 2.25; C 8.28 6.96 3.17; C 6.83 -0.75 2.25; C 7.44 0.31 3.17; C 4.45 6.48 2.10; C 4.67 6.83 3.58; C 3.62 -0.16 2.10; C 3.84 0.19 3.58; C 9.43 3.16 2.10; C 9.65 3.51 3.58"}}, {"copies": 10, "per_nm²": 9.3, "each_further_copy_eV": {"rev-vdW-DF2": 3.73, "r²SCAN+rVV10": 3.84, "optB88-vdW": 3.74, "RPBE": 5.36, "range": "1.63 eV, 39% of their mean size (0.11 eV without RPBE)", "signs": "agree"}, "mean_of_all_copies_eV": {"rev-vdW-DF2": 1.57, "r²SCAN+rVV10": 1.75, "optB88-vdW": 1.49, "RPBE": 2.53}, "in_rev-vdW-DF2": {"copies_by_their_bonds": {"C to 1 Al": 9, "C to 1 Al (×2); H to 1 Al": 1}, "bonds_to_the_slab_Å": {"C–Al": "1.99 to 2.48", "H–Al": "2.03"}, "to_the_nearest_other_copy_Å": "2.91 to 3.07", "mean_bader_charge_e": -0.71, "work_function_eV": 4.73, "largest_move_of_a_slab_atom_Å": 0.38, "structure_Å": "C 0.50 7.12 1.98; C -0.91 7.60 2.19; C 5.96 3.54 2.33; C 5.61 2.96 3.70; C 3.28 8.42 2.09; C 2.98 8.73 3.57; C 1.03 2.56 2.23; C 1.60 2.38 3.63; C -3.47 9.56 2.11; C -4.12 9.53 3.49; C 8.28 1.35 2.29; C 8.59 1.98 3.65; C 3.06 4.86 2.23; C 3.46 5.54 3.54; C -1.37 4.56 2.24; C -0.78 4.87 3.63; C 6.49 6.53 1.97; C 6.90 6.39 3.44; C 0.10 10.77 2.27; C -0.20 10.04 3.59"}}, {"copies": 11, "per_nm²": 10.2, "each_further_copy_eV": {"rev-vdW-DF2": 5.22, "r²SCAN+rVV10": 5.32, "optB88-vdW": 5.27, "RPBE": 7.05, "range": "1.83 eV, 32% of their mean size (0.10 eV without RPBE)", "signs": "agree"}, "mean_of_all_copies_eV": {"rev-vdW-DF2": 1.91, "r²SCAN+rVV10": 2.07, "optB88-vdW": 1.84, "RPBE": 2.94}, "in_rev-vdW-DF2": {"copies_by_their_bonds": {"C to 1 Al": 10, "C to 1 Al (×2)": 1}, "bonds_to_the_slab_Å": {"C–Al": "1.97 to 2.45"}, "to_the_nearest_other_copy_Å": "2.80 to 2.95", "mean_bader_charge_e": -0.69, "work_function_eV": 4.85, "largest_move_of_a_slab_atom_Å": 0.33, "structure_Å": "C 6.14 3.35 2.27; C 5.54 3.48 3.67; C 1.33 2.86 2.23; C 1.90 2.63 3.63; C 4.51 7.66 2.22; C 4.94 7.23 3.62; C 0.47 6.89 1.97; C -0.79 7.70 2.15; C 7.16 6.34 2.16; C 7.75 6.23 3.58; C 3.92 1.04 2.23; C 3.72 0.29 3.55; C -1.29 4.32 2.16; C -0.81 4.14 3.59; C 2.18 9.51 2.16; C 2.51 9.16 3.60; C 8.72 1.40 2.22; C 8.18 1.76 3.60; C -3.43 9.75 2.17; C -4.02 9.93 3.57; C 3.43 4.91 2.16; C 2.73 5.39 3.41"}}, {"copies": 12, "per_nm²": 11.2, "each_further_copy_eV": {"rev-vdW-DF2": 6.45, "r²SCAN+rVV10": 6.52, "optB88-vdW": 6.59, "RPBE": 8.12, "range": "1.67 eV, 24% of their mean size (0.14 eV without RPBE)", "signs": "agree"}, "mean_of_all_copies_eV": {"rev-vdW-DF2": 2.29, "r²SCAN+rVV10": 2.44, "optB88-vdW": 2.23, "RPBE": 3.37}, "in_rev-vdW-DF2": {"copies_by_their_bonds": {"C to 1 Al": 9, "C to 2 Al": 3}, "bonds_to_the_slab_Å": {"C–Al": "2.00 to 2.27"}, "to_the_nearest_other_copy_Å": "2.83 to 2.87", "mean_bader_charge_e": -0.72, "work_function_eV": 4.43, "largest_move_of_a_slab_atom_Å": 0.48, "structure_Å": "C 2.75 9.18 2.14; C 2.31 9.49 3.57; C -0.36 8.00 1.95; C -0.85 7.50 3.30; C 9.60 1.36 1.95; C 9.11 0.86 3.30; C 5.18 7.66 2.14; C 4.61 7.36 3.52; C 4.35 1.02 2.14; C 3.78 0.72 3.52; C -0.63 4.34 2.14; C -1.20 4.04 3.52; C 1.84 6.01 2.06; C 1.65 6.21 3.57; C 7.65 9.33 2.06; C 7.46 9.53 3.57; C 6.82 2.69 2.06; C 6.63 2.89 3.57; C 7.73 5.86 2.14; C 7.29 6.18 3.57; C 1.92 2.54 2.14; C 1.48 2.85 3.57; C 4.62 4.68 1.95; C 4.13 4.18 3.30"}}], "denser_layers": "The search stopped once further copies bound over 3.5 eV more weakly than a lone one on PET-MAD. Beyond 10 in the cell further copies bind over 3.5 eV more weakly than a lone one in rev-vdW-DF2, so those rows are forced packings. A real layer may saturate well before that.", "whether_the_methods_agree_on_further_copies": {"margin_eV": 0.05, "on_each_member's_sign": {"agree": 10, "disagree": 0}, "on_each_pair's_order": {"agree": 42, "disagree": 0, "too_close_to_tell": 3}}, "run_times": ["a search for a fragment's layers with the learned potential PET-MAD (168 atoms): 5,379 s on 16 vCPUs (AMD EPYC).", "anneals by molecular dynamics, and relaxations with a learned potential, and not DFT, 10 runs (91 to 168 atoms): 88 to 151 s each on one shared H100.", "relaxations with a learned potential, and not DFT, 10 runs (91 to 168 atoms): 1 to 2 s each on one shared H100.", "rev-vdW-DF2 relaxation of a slab in our DFT code, 42 runs (84 to 168 atoms): 28 to 240 s each on 16 vCPUs (AMD EPYC, Intel Xeon).", "rev-vdW-DF2 single point on a slab in our DFT code, with a search for lower electronic states, 12 runs (84 to 168 atoms): 16 to 429 s each on 16 vCPUs (AMD EPYC).", "r²SCAN+rVV10 single point on a slab in our DFT code, with a search for lower electronic states, 11 runs (84 to 168 atoms): 105 to 216 s each on 16 vCPUs (AMD EPYC).", "optB88-vdW single point on a slab in our DFT code, with a search for lower electronic states, 11 runs (84 to 168 atoms): 30 to 76 s each on 16 vCPUs (AMD EPYC).", "RPBE single point on a slab in our DFT code, with a search for lower electronic states, 11 runs (84 to 168 atoms): 25 to 54 s each on 16 vCPUs (AMD EPYC)."]}